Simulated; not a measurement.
{"material": "amorphous Co₆₈Ta₂₀W₁₂", "nominal_atomic_percent": {"Co": 68.0, "Ta": 20.0, "W": 12.0}, "how_its_cells_were_made": "The learned potential PET-OMat-S 1.0 cooled 4 melts of about 100 atoms (starting temperature 2000 to 2200 K) at 16 to 17 K/ps, with its pressure corrected to DFT's, to 45% of their starting temperature, and then to 300 K in a few ps. VASP, in r²SCAN at one k-point, with collinear spin from a ferromagnetic start, then relaxed each glass's atoms and volume at 0 K. So fast a quench leaves more disorder than a real glass has, and the composition may really crystallise or unmix.", "cell": "Number 3 of 4. One cell's values scatter about the glass's.", "atoms_in_the_cell": {"Co": 68, "Ta": 20, "W": 12}, "structure": {"method": "A learned potential's quench, relaxed in r²SCAN by VASP.", "cubic_cell_side_angstrom": 10.85, "positions_angstrom": {"Co": [[3.45, 4.66, 9.77], [10.63, 5.35, 6.45], [2.48, 7.69, 4.17], [8.62, 6.04, 5.9], [5.19, 2.01, 3.37], [10.12, 6.39, 2.09], [5.87, 7.76, 0.24], [3.62, 9.7, 4.71], [4.25, 2.75, 0.49], [1.99, 9.68, 2.79], [3.77, 6.13, 2.91], [3.45, 8.3, 6.54], [4.83, 0.12, 8.37], [10.09, 8.1, 6.48], [5.4, 6.06, 9.11], [0.27, 6.66, 8.26], [5.46, 6.63, 6.79], [1.55, 6.83, 6.2], [8.25, 1.77, 0.61], [7.86, 10.06, 0.11], [1.26, 9.45, 5.31], [10.75, 8.69, 3.4], [1.01, 1.93, 7.82], [4.24, 4.62, 7.45], [10.72, 6.8, 4.56], [10.58, 2.6, 10.41], [3.06, 9.38, 9.09], [0.07, 3.29, 5.87], [7.31, 5.63, 10.53], [5.65, 9.91, 6.37], [6.66, 9.21, 2.32], [10.01, 2.23, 2.05], [5.59, 4.44, 3.09], [10.71, 10.55, 7.35], [6.2, 1.48, 9.91], [7.36, 9.54, 4.69], [1.97, 2.84, 9.94], [8.25, 3.54, 5.88], [0.24, 0.31, 3.17], [5.75, 3.77, 9.39], [5.42, 10.6, 3.81], [3.47, 7.37, 10.68], [8.07, 3.31, 9.27], [0.72, 1.05, 5.54], [6.6, 3.45, 0.73], [6.71, 4.63, 7.36], [1.75, 4.43, 7.76], [1.22, 8.02, 10.02], [2.51, 9.58, 0.55], [8.21, 10.4, 6.95], [0.64, 4.04, 1.73], [3.5, 0.74, 10.3], [7.69, 5.29, 2.27], [10.22, 0.42, 0.48], [9.4, 1.71, 6.77], [9.54, 1.88, 4.37], [7.02, 10.17, 8.82], [2.66, 4.71, 1.13], [5.05, 9.89, 10.75], [6.09, 6.86, 2.59], [7.54, 7.71, 9.34], [9.86, 6.83, 10.44], [6.74, 5.62, 4.72], [3.76, 0.41, 1.89], [1.27, 8.72, 7.71], [10.35, 3.71, 8.35], [4.61, 1.15, 5.84], [0.84, 2.66, 3.7]], "Ta": [[7.54, 8.03, 6.77], [3.83, 2.39, 8.31], [9.64, 8.88, 9.02], [8.4, 7.54, 3.8], [10.7, 9.08, 1.0], [6.12, 0.78, 1.45], [9.03, 0.96, 9.14], [5.52, 3.44, 5.48], [9.56, 4.55, 3.83], [8.64, 10.72, 2.57], [1.64, 7.04, 1.8], [5.2, 8.43, 8.59], [1.64, 1.57, 1.32], [1.09, 0.06, 9.58], [8.77, 5.73, 8.45], [9.21, 4.39, 0.63], [4.22, 8.63, 2.16], [0.94, 5.32, 10.2], [5.05, 5.45, 0.8], [2.65, 0.02, 6.94]], "W": [[5.41, 7.91, 4.62], [2.93, 6.65, 8.33], [6.72, 1.77, 7.47], [3.33, 3.5, 3.14], [2.73, 0.97, 4.05], [1.47, 5.1, 3.99], [9.69, 10.25, 5.07], [7.61, 2.81, 2.94], [8.14, 7.64, 1.05], [7.21, 1.1, 5.01], [2.57, 3.06, 5.78], [3.66, 5.68, 5.35]]}}, "density": {"method": "The volume that VASP's r²SCAN gave after the learned potential's quench.", "known_error": "Against 31 measured amorphous metals it was 3% high on average, and its root-mean-square error in a change was 9%.", "g_per_cm3": 12.8}}